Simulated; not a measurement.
{"formula": "NbPdS2", "space_group": "P6_3/mmc", "property": "plasma frequency and Fermi velocity", "method": {"name": "r²SCAN", "program": "The DFT code and BoltzTraP2 26.3.1", "known_error": "In our tests on 28 metals, its plasma frequencies missed the measured ones by 13% in the median and were mostly too high, most of all in the magnets Fe and FeSn, at 1.7 and 2.6 times the measured."}, "notes": ["BoltzTraP2 interpolated the bands from 14079 irreducible k-points. The sums over the Fermi surface are at 300 K, without spin–orbit coupling. The plasma frequency is Drude's, unscreened. All electrons are taken to have one mean free path λ, which isn't calculated. Correlations that make electrons heavier are left out."], "caution": "Some of these results are doubtful; see the notes after them.", "structure": {"cell": {"a": 3.277, "c": 15.456}, "sites": [["Pd", "2a", 0, 0, 0], ["Nb", "2c", "1/3", "2/3", 0.25], ["S", "4e", 0, 0, 0.148]], "relaxed_in": "r²SCAN", "starting_structure": "a calculated one from the Alexandria database"}, "values": {"plasma_frequency_eV": 2.98, "rms_fermi_velocity_1e5_m_per_s": 3.62, "resistivity_times_mean_free_path_1e-16_ohm_m2": 21.0, "lowest_plasma_frequency_eV": 2.22, "highest_plasma_frequency_eV": 3.3, "resistivity_times_mean_free_path_along_best_axis_1e-16_ohm_m2": 17.1, "resistivity_times_mean_free_path_along_worst_axis_1e-16_ohm_m2": 37.7}, "ground_state": {"method": "r²SCAN", "program": "dft", "energy_above_hull_meV_per_atom": 50, "magnetic_order": "none"}, "notes_on_the_results": {"notes": ["The plasma frequency is 3.30 eV in the ab plane and 2.22 along c, with a root mean square of 2.98. On their own k-mesh, these sums have 0.47 states per eV and atom at the Fermi level.", "The resistivity times λ is 17.1 × 10⁻¹⁶ Ω m² in the ab plane and 37.7 along c, with a harmonic mean of 21.0.", "These figures aren't quite converged: between the two densest k-meshes that were used, the lowest, the middle and the highest plasma frequency differ by 0.33, 0.00 and 0.00 eV, and their root mean square by 3%."]}, "run_times": {"this_property": ["r²SCAN single point with band energies, 2 runs (8 atoms, 432 k-points): 11 s (bands at 48 k-points) and 15 s (bands at 132 k-points) on 4 vCPUs (Intel Xeon).", "r²SCAN single point with band energies, 21 runs (8 atoms, 432 k-points): from 6 s (bands at 320 k-points) to 31 s (bands at 1,760 k-points) on 16 vCPUs (AMD EPYC), summing to 5.5 min.", "BoltzTraP2, band interpolation and Boltzmann transport, 5 runs (8 atoms, 4 bands): from 3 s (48 irreducible k-points) to 39 s (1,960 irreducible k-points) on 4 vCPUs (AMD EPYC), summing to 59 s.", "BoltzTraP2, band interpolation and Boltzmann transport, 2 runs (8 atoms, 4 bands): 2.3 min (4,923 irreducible k-points) and 21 min (14,079 irreducible k-points) on 32 vCPUs.", "Together these used 14 vCPU-hours."]}}